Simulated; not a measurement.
{"formula": "La4PdGa3", "space_group": "Pmm2", "property": "magnetic ground state among collinear orders", "method": {"name": "r²SCAN", "program": "dft", "known_error": "On metals with no moment on V to Ni or in an f shell in our tests, it told rightly whether a magnet has a net moment or is an antiferromagnet in 4 of 7, gave moments to 7 of 18 that have no magnetic order, and made weak magnets' moments several times too large. Its competing phases and elements may have used any of our builds. Put on one zero, their energies agreed within 0.13 meV per atom in nine of ten, but about one magnetic run in fifty ended in another state."}, "notes": ["The moments are spins alone, and a site's is that within a sphere whose radius is about 0.4 of its atom's shortest bond.", "A label such as La1 counts that element's sites, in the structure's order."], "caution": "Some of these results are doubtful; see the notes after them.", "structure": {"cell": {"a": 4.362, "b": 4.56, "c": 10.976}, "sites": [["La", "1a", 0, 0, 0], ["La", "1b", 0, 0.5, 0.4801], ["La", "1c", 0.5, 0, 0.7069], ["La", "1d", 0.5, 0.5, 0.2077], ["Pd", "1a", 0, 0, 0.2742], ["Ga", "1b", 0, 0.5, 0.7803], ["Ga", "1c", 0.5, 0, 0.4124], ["Ga", "1d", 0.5, 0.5, 0.9198]], "relaxed_in": "r²SCAN", "starting_structure": "a calculated one from the Alexandria database"}, "values": {"magnetic_order": "antiferromagnetic", "kind_of_order_is_decided_in_this_method": true, "net_moment_μB_per_formula_unit": 0.0, "site_moments_μB": {"La1": [0.05, -0.05], "La2": [0.02, -0.02], "Pd": [0.01, -0.01]}, "list_of_orders": [{"order": "spins opposed in all of the La2–La2 pairs at 4.36 Å", "energy_meV_per_magnetic_atom": -3.4}, {"order": "an opposed order", "energy_meV_per_magnetic_atom": -0.3}, {"order": "parallel spins", "energy_meV_per_magnetic_atom": 0}]}, "ground_state": {"method": "r²SCAN", "program": "dft", "energy_above_hull_meV_per_atom": 35}, "notes_on_the_results": {"notes": ["By their coarse meshes of k-points, the list's energies can be several meV off.", "Spins are opposed in all of the La1–La1 pairs at 4.36 Å and in none at 4.56 Å. Each spin is spread over several atoms or lies between them. The spin density's absolute value adds up to 0.48 μB per formula unit, and the moments within atomic spheres, without their signs, to 0.08. The state that counts as parallel spins has a net moment of 0.32 μB per formula unit. DFT often gives a metal weak moments that the real one lacks, so this one's may not be real.", "This is the lowest state found from 17 collinear starts. The list's distances and energies, per magnetic atom, are from rougher runs with fewer k-points, on the structure relaxed from parallel spins. The order that ends lowest has all of La1–La1 at 4.36 Å opposed. With the full k-points, and relaxed only where that promised a gain, this state lies 9.3 meV per magnetic atom below parallel spins. Relaxing this order promised next to no gain, so its structure is the one to which the parallel start relaxed. Most of the moment lies outside the spheres of the atoms that count as magnetic, so these energies aren't couplings between those atoms' spins. The list leaves out the starts that lost their opposed spins, or that were compared only on other k-points. With the full k-points, the start that is lowest in the list ends 1.7 meV per magnetic atom above this order, before either is relaxed. The atoms that count as magnetic here are 1/4 of the La."]}}